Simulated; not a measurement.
{"formula": "Hf6ZnAl", "space_group": "P4/mmm", "property": "orbital make-up of the electronic states", "method": {"name": "r²SCAN, with Löwdin's projections of the states", "program": "our DFT code", "known_error": "In our tests on 61 crystals, our DFT code and VASP agreed within 0.05 eV on a centre and 1 point on a share nine times in ten, but another choice of orbitals often changes a share by 10 to 60% of itself, and typically moves a centre by 0.1 eV, or by 0.3 for an early metal's d and 0.7 for a metal's p."}, "notes": ["Our DFT code projects the states on free atoms' orbitals, made orthogonal by Löwdin's method, and our own script averages over energy, so counts and shares are approximate.", "A shell's centre is the mean energy of the middle 80% of its filled states, over all its element's atoms, and its marks are the means around their 10% and 90% points. Its count includes its share of the bonds, so a formally empty shell has one too.", "In our tests against measurement (in arXiv:1505.05245 and arXiv:2007.11150), r²SCAN put the d states of Zn and Cd 1.6 to 3.2 eV too high.", "Energies are from the Fermi level, and states are counted down to −17 eV. A shell may have gaps between its marks, so its centre is a mean and needn't be a level. Weight in a distant band can pull a mark far out, and the centre too.", "Densities of states are of both spins, and are converged to about 5%, except beside narrow peaks and in dips. Those at the Fermi level are averaged over about 0.1 eV, so beside a steep edge they take in its tail.", "The rest of the states lies in shells that aren't named, such as most elements' outer s, or in no orbital, as between the atoms. Most metals' empty p shells aren't projected on, so their neighbours' counts and shares take in part of that weight.", "These states are calculated without spin–orbit coupling, which would split Hf 5d."], "values": {"filled_shells": {"Hf 5d": {"electrons_per_atom": 3.2, "centre_eV": -1.66, "lower_mark_eV": -4.1, "upper_mark_eV": -0.4}, "Zn 3d": {"electrons_per_atom": 9.9, "centre_eV": -6.97, "lower_mark_eV": -7.0, "upper_mark_eV": -6.9}, "Al 3p": {"electrons_per_atom": 2.4, "centre_eV": -2.57, "lower_mark_eV": -5.0, "upper_mark_eV": -0.9}}, "states_at_the_fermi_level_per_eV_per_atom": 0.86, "mean_states_per_eV_per_atom_in_ranges_from_the_fermi_level": {"−1.5 to 0 eV": 0.94, "−0.3 to 0 eV": 0.64, "0 to 0.3 eV": 0.69, "0 to 1.5 eV": 0.89}, "shares_at_the_fermi_level_percent": {"Hf 5d": 85, "Al 3p": 3, "the rest": 12}, "states_at_the_fermi_level_per_eV_per_atom_of_its_element": {"Hf 5d": 0.98, "Zn 3d": 0.016, "Al 3p": 0.17}}, "structure": {"cell": {"a": 4.306, "c": 8.599}, "sites": [["Hf", "1a", 0, 0, 0], ["Hf", "1b", 0, 0, 0.5], ["Hf", "4i", 0, 0.5, 0.2495], ["Zn", "1c", 0.5, 0.5, 0], ["Al", "1d", 0.5, 0.5, 0.5]], "relaxed_in": "r²SCAN", "starting_structure": "a guess, made by putting other elements into a known structure and scaling its cell"}, "ground_state": {"method": "r²SCAN", "program": "our DFT code", "energy_above_hull_meV_per_atom": 45, "magnetic_order": "none"}, "notes_on_the_results": {"notes": ["Within 1.5 eV of the Fermi level the density of states, per eV and atom and averaged over about 0.1 eV, is highest (1.38) at +1.10 eV. It stays above half of that from +0.53 to +1.33 eV. Within 1.5 eV of the Fermi level it is lowest (0.31) at the upper end of that range."]}, "run_times": {"this_property": ["Our DFT code, r²SCAN single point with density of states (8 atoms, 256 k-points, 1,800-point k-mesh for the density of states): 1.8 min on 4 vCPUs (Intel Xeon)."]}}